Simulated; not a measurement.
{"formula": "CeRhAs", "space_group": "Pnma", "property": "the elastic constants, and the bulk, shear and Young's moduli", "method": {"name": "small strains, starting from the crystal as relaxed in BLYP", "program": "our DFT code", "run_in": "BLYP", "as_run": ["Our DFT code strained the relaxed crystal, in BLYP."], "by_quantity": ["bulk modulus: BLYP, Hill's mean"], "in_general": "The cell is strained slightly along each independent direction, its atoms are relaxed, and the elastic constants are read from the stresses, in the ground state's own method and magnetic order. The moduli are Hill's means for a dense polycrystal at 0 K. They say how a perfect crystal gives at first, and nothing of when it yields or breaks. Our DFT code, VASP or ABINIT gives the forces and stresses, and our own scripts fit the constants to them. Outside our DFT code they also relax the atoms, and they correct VASP's stress for its cutoff."}, "notes": ["Our DFT code strained the relaxed crystal, in BLYP."], "caution": "Some of these results are doubtful; see the notes after them.", "structure": {"cell": {"a": 7.945, "b": 4.565, "c": 7.236}, "sites": [["Ce", "4c", -0.0088, 0.25, 0.2323], ["Rh", "4c", 0.2618, 0.25, 0.5502], ["As", "4c", 0.2803, 0.25, 0.9035]], "relaxed_in": "BLYP", "starting_structure": "a measured one from the Crystallography Open Database"}, "values": {"bulk_modulus_in_GPa": 85, "shear_modulus_in_GPa": 25, "Young's_modulus_in_GPa": 68}, "notes_on_the_results": {"notes": ["Elastic constants in GPa (atoms relaxed under strains of about 2%, x along a and y in the plane of a and b): C₁₁ = 104, C₁₂ = 43.5, C₁₃ = 64.7, C₂₂ = 124, C₂₃ = 111, C₃₃ = 175, C₄₄ = 21.5, C₅₅ = 23.8, C₆₆ = 24.1.", "A polycrystal, by Hill's mean: bulk modulus 85.5 GPa, shear modulus 24.8 GPa, Young's modulus 67.8 GPa, Poisson's ratio 0.37.", "A strain moves atoms by up to 0.07 Å, so a constant may depend on the strain's size."]}, "run_times": {"this_calculation": ["Our DFT code, BLYP relaxation in a fixed cell for the elastic constants, 7 runs (12 atoms, 1,350 k-points): from 2.3 min (6 steps) to 9.7 min (7 steps) on 16 vCPUs, summing to 43 min.", "Our DFT code, BLYP single point for the elastic constants (12 atoms, 1,350 k-points): 55 s on 16 vCPUs (AMD EPYC).", "Together these used 12 vCPU-hours."]}}